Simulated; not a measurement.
{"formula": "Na4PmTb3Te8", "space_group": "R-3m", "property": "refractive index and optical absorption", "method": {"name": "r²SCAN+rVV10 by independent particles, moved to HSE06's gap, without excitons, local fields, phonons or spin–orbit coupling", "program": "our DFT code", "known_error": "We have no test with 4f electrons held in the core, and in our tests on 54 other crystals with direct gaps over 1.2 eV, it missed the refractive index measured below the gap by 3% on average."}, "notes": ["If p, d or f levels of Te form a band edge, spin–orbit coupling mixes them, which can brighten a weak or forbidden transition, though not one that parity forbids. The 4f electrons of Pm and Tb are held in the core, so every transition from or to them is missing, and the real crystal can absorb light below these onsets.", "The onsets share the error of HSE06's gap. In our tests on six semiconductors with 4f electrons in the core, HSE06's gap was narrower than the measured one, mostly an edge of absorption, by 0.35 eV on average and by up to 0.6.", "The remaining notes are on the crystal's structure and ground state.", "Pm and Tb are calculated as trivalent, with their 4f electrons held in the core, so those moments and levels are left out. Their PAW files are pslibrary's, regenerated with an added f projector that was set by agreement with VASP.", "The gap in r²SCAN+rVV10 is typically 20 to 30% too narrow, by our tests.", "With spin–orbit coupling a gap in r²SCAN+rVV10 is usually too narrow, so it needn't be nearer the real one than the gap without.", "The ground state's values with spin–orbit coupling are our DFT code's without it, plus the changes that VASP finds in r²SCAN, since our DFT code can't add it with our PAW files that hold 4f electrons in the core."], "caution": "Some of these results are doubtful; see the notes after them.", "values": {"refractive_index_at_long_wavelengths": 2.64, "electronic_permittivity": 6.97, "refractive_index_at_589_nm": 3.01, "refractive_index_at_589_nm_by_polarisation": {"across c": 3.12, "along c": 2.78}, "birefringence_at_long_wavelengths": 0.179, "birefringence_at_589_nm": 0.337, "abbe_number": null, "onset_of_direct_absorption_at_1_per_μm_eV": 2.77, "onset_above_band_gap_eV": 1.03, "onset_of_direct_absorption_at_10_per_μm_eV": 2.83, "direct_absorption_at_589_nm_per_μm": 0.05, "efficiency_of_an_ideal_solar_cell_0.5_μm_thick_by_direct_absorption_percent": 5.9}, "structure": {"cell": {"a": 8.85, "c": 22.287}, "sites": [["Na", "3a", 0, 0, 0], ["Na", "9e", 0.5, 0, 0], ["Pm", "3b", 0, 0, 0.5], ["Tb", "9d", 0.5, 0, 0.5], ["Te", "6c", 0, 0, 0.2452], ["Te", "18h", 0.1644, 0.8356, 0.0873]], "relaxed_in": "r²SCAN+rVV10", "starting_structure": "a calculated one from the Alexandria database"}, "ground_state": {"method": "r²SCAN+rVV10", "program": "our DFT code", "energy_above_hull_meV_per_atom": 1, "magnetic_order_without_4f_moments": "none"}, "notes_on_the_results": {"notes": ["Every transition is moved up by 0.34 eV, which makes the least direct gap 1.73 eV, as in HSE06. That is also its band gap. The calculated cell is nearly 4 copies of a smaller one, whose bands it folds together, so the least direct gap here may be an indirect gap of that smaller cell.", "The transition across r²SCAN+rVV10's least direct gap, at Γ in this cell's folded zone, is forbidden or nearly so: its Kane energy 2|p|²/m is under 0.01 eV. The first transition at that point whose mean Kane energy is 1 eV or more lies 1.07 eV higher.", "Direct absorption that is under 1 per μm, but can still matter in a thick piece, begins at the least direct gap of 1.73 eV.", "The polarisations' onsets lie close together: their spread, from where one reaches 1 per μm to where all do, is 0.07 eV.", "Up to 9 eV, the mean ε₂, smoothed by 0.1 eV, has peaks of 15 at 3.1 eV and 11 at 5.3 eV.", "Light of 589 nm lies above the direct gap, so the index there is the real part of a complex one, which we haven't tested and which can change fast with the wavelength. The mean index rises by 0.4976 from 656 to 486 nm, for an Abbe number of 4.0, which doesn't count, since the crystal absorbs at or near those wavelengths.", "Sunlight (AM1.5G) offers 21.6 mA/cm² above the band gap of 1.73 eV, of which a film 500 nm thick on a mirror, with no reflection at its front, absorbs 4.6. With only the radiative loss of a perfect absorber with that gap, a film's efficiency would be 5.9%.", "Spin–orbit coupling, which is left out, narrows the band gap by an estimated 0.30 eV, and may move the onsets by as much. The absorption at 589 nm could then be much stronger. A solar cell's efficiency could be far from this one.", "The remaining notes are on the crystal's structure and ground state.", "The ground state's band edges weren't searched for again with spin–orbit coupling, so its gap with that may be too wide."]}, "run_times": {"this_property": ["Our DFT code, HSE06 single point with band energies (16 atoms, 3×3×3 k-mesh, bands at 2 k-points): 3.6 min on 16 vCPUs (Intel Xeon).", "Our DFT code, r²SCAN+rVV10 single point with independent-particle optics (16 atoms, 50 k-points, 212 bands, k·p interpolation between the k-points): 3.2 min on 4 vCPUs (Intel Xeon).", "Our DFT code, r²SCAN+rVV10 single point with independent-particle optics (16 atoms, 50 k-points, 1 k-point for the optics, 46 empty bands): 43 s on 4 vCPUs (Intel Xeon).", "Together these used 74 vCPU-minutes."]}}